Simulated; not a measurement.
{"formula": "VFeB4", "space_group": "P6/mmm", "property": "electric field gradients and quadrupole couplings", "method": {"name": "r²SCAN", "program": "dft", "known_error": "In our tests on 74 crystals, none a known magnet or with a U, 83 quadrupole couplings lay typically 10% from the measured ones, but small ones can be far off, and in four salts with nearly degenerate d orbitals Fe's Mössbauer splittings were mostly 1.6 to 3 times too large."}, "notes": ["The gradients are for atoms at rest. Vzz is the tensor's principal value of largest size. A coupling is the size of eQVzz/h, for the isotope's tabulated quadrupole moment Q (Stone, IAEA, INDC(NDS)-0833, 2021).", "The gradients are those of the magnetic state, whose order, uneven filling of the orbitals or slight distortion can give a site a gradient or an asymmetry that the structure's symmetry forbids. Where it makes a site's atoms differ, the largest is given. An NQR line leaves out the hyperfine field of that order, which would split it.", "The remaining notes are on the crystal's structure and ground state.", "r²SCAN puts the magnetic metals Cr, Fe and Co too low in energy beside many of their compounds, so one that has been made can seem unstable, most of all where that element is among its competing phases.", "r²SCAN can give a metal moments that are too large, or that the real one lacks, and can choose the wrong order."], "caution": "Some of these results are doubtful; see the notes after them.", "structure": {"cell": {"a": 2.987, "c": 5.953}, "sites": [["V", "1a", 0, 0, 0], ["Fe", "1b", 0, 0, 0.5], ["B", "4h", "1/3", "2/3", 0.2519]], "relaxed_in": "r²SCAN", "starting_structure": "a calculated one from the Open Quantum Materials Database"}, "values": {"sites": {"V": {"Vzz_1e21_V_per_m2": 1.6, "asymmetry": 0.48, "isotope": "51V", "quadrupole_coupling_size_MHz": 2.02, "highest_NQR_line_MHz": 0.422}, "Fe": {"Vzz_1e21_V_per_m2": 5.98, "asymmetry": 0.67}, "B": {"Vzz_1e21_V_per_m2": 0.67, "asymmetry": 0.13, "Vzz_axis": "along c", "isotope": "11B", "quadrupole_coupling_size_MHz": 0.654, "highest_NQR_line_MHz": 0.328}}}, "ground_state": {"method": "r²SCAN", "program": "dft", "energy_above_hull_meV_per_atom": 96, "magnetic_order": "antiferromagnetic"}, "notes_on_the_results": {"notes": ["Among the atoms of B, Vzz lies along 4 different directions.", "By Löwdin's projections, B's p orbital along the axis of Vzz holds 0.90 electrons, and the two across it 0.90 each on average. These counts move charge from anions to cations, so they compare only between sites with like neighbours, and to about 0.03 electron. In our tests an imbalance of under 0.2 electron followed the gradient poorly.", "At V and Fe, a coarser mesh of k-points may change the gradient by up to a quarter, or by 0.04 × 10²¹ V/m² where it is small.", "The remaining notes are on the crystal's structure and ground state.", "A non-collinear magnetic order, of which none was calculated, is likely to be lower.", "In its magnetic order, a distortion strains the crystal by up to 0.6% and shifts atoms by up to 0.07 Å, which is averaged out in the structure that is given."]}, "run_times": {"this_property": ["r²SCAN single point with electric field gradients, 2 runs (24 atoms, spin-polarised): 36 s (504 k-points) and 69 s (1,024 k-points) on 16 vCPUs (AMD EPYC).", "r²SCAN single point (24 atoms, 504 k-points, spin-polarised): 43 s on 16 vCPUs (AMD EPYC).", "Together these used 39 vCPU-minutes."]}}